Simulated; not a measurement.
{"formula": "Zr32C31", "space_group": "Pm-3m", "property": "electric field gradients and quadrupole couplings", "method": {"name": "r²SCAN", "program": "dft", "known_error": "In our tests on 74 crystals, 83 quadrupole couplings of various elements lay typically 10% from the measured ones, and within 25% four times in five, though small ones can be far off."}, "caution": "Some of these results are doubtful; see the notes after them.", "values": {"sites": null}, "structure": {"cell": {"a": 9.426}, "sites": [["Zr", "6e", 0.2496, 0, 0], ["Zr", "6f", 0.2404, 0.5, 0.5], ["Zr", "8g", 0.2503, 0.2503, 0.2503], ["Zr", "12h", 0.2482, 0.5, 0], ["C", "1a", 0, 0, 0], ["C", "3c", 0, 0.5, 0.5], ["C", "3d", 0.5, 0, 0], ["C", "12i", 0, 0.25, 0.25], ["C", "12j", 0.5, 0.251, 0.251]], "relaxed_in": "r²SCAN", "starting_structure": "a calculated one from the Open Quantum Materials Database"}, "ground_state": {"method": "r²SCAN", "program": "dft", "energy_above_hull_meV_per_atom": 0, "magnetic_order": "none"}, "notes_on_the_results": {"notes": ["The gradients are for atoms at rest. Vzz is the tensor's principal value of largest size, in 10²¹ V/m², and η its asymmetry. C_Q is the size of eQVzz/h, for ⁹¹Zr, which has spin 5/2 and Q = −176 mb (Stone, IAEA, INDC(NDS)-0833, 2021). A site's number counts its element's sites in the structure's order. None is given as a value, since a gradient at Zr didn't settle.", "The gradient at Zr1 didn't settle, since its Vzz of about −0.18 changes by 0.09 on a coarser mesh of k-points.", "At Zr2, Vzz = +7.99 along ⟨100⟩ (towards a neighbouring C) and η = 0, so ⁹¹Zr has C_Q = 34.0 MHz and its highest NQR line at 10.2 MHz.", "At Zr3, Vzz = +0.006 along ⟨111⟩ and η = 0, so ⁹¹Zr has C_Q = 0.025 MHz and its highest NQR line at 0.007 MHz. A coarser mesh of k-points changes it by 162%.", "The gradient at Zr4 didn't settle, since its Vzz of about −0.33 changes by 0.09 on a coarser mesh of k-points.", "Vzz at other sites: C1 0 by symmetry, C2 −0.87, C3 +0.08, C4 +0.02 (with η = 0.88, so of unsure sign), C5 +0.19.", "At another element's site that isn't called unsure, a coarser mesh of k-points may change the gradient by up to a quarter, or by 0.04 × 10²¹ V/m² where it is small."]}, "run_times": {"this_property": ["r²SCAN single point with electric field gradients, 2 runs (63 atoms): 14 s (5×5×5 k-mesh) and 21 s (128 k-points) on 16 vCPUs."]}}